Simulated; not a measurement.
{"formula": "CoPO4·H2O", "space_group": "C2/c", "property": "refractive index and optical absorption", "method": {"name": "r²SCAN+U by independent particles, moved to HSE06's gap, without excitons, local fields, phonons or spin–orbit coupling", "program": "dft", "known_error": "We have no test on magnets, and in our tests on 54 other crystals with direct gaps over 1.2 eV, it missed the refractive index measured below the gap by 3% on average."}, "notes": ["In a magnet one shift for all transitions is crude, and those within an ion's own shell, which colour many such crystals, are missing.", "The onsets share the error of HSE06's gap. In our tests on 44 magnetic insulators of 3d metals, HSE06 missed the measured gap, mostly an edge of absorption, by 0.7 eV on average, and was usually too wide.", "Coordinates of k are in the reciprocal axes of the conventional cell.", "The remaining notes are on the crystal's structure and ground state.", "In our tests on oxides, the gap in r²SCAN with a U missed measured ones by 0.5 eV on average, and was about as often too wide as too narrow.", "r²SCAN+U can choose the wrong magnetic order, or give one to a crystal that really has none."], "structure": {"cell": {"a": 6.561, "b": 7.933, "c": 7.305, "beta": 114.04}, "sites": [["Co", "4c", 0.25, 0.25, 0], ["H", "8f", 0.091, 0.0485, 0.6996], ["P", "4e", 0, 0.4211, 0.25], ["O", "4e", 0, 0.8772, 0.25], ["O", "8f", 0.0347, 0.3073, 0.094], ["O", "8f", 0.2108, 0.4716, 0.8508]], "relaxed_in": "r²SCAN+U (U = 2.3 eV on Co)", "starting_structure": "a guess, made by putting other elements into another crystal's structure, and relaxing or resizing it with learned potentials"}, "values": {"refractive_index_at_long_wavelengths": 1.92, "electronic_permittivity": 3.69, "refractive_index_at_589_nm": 2.09, "refractive_index_at_589_nm_by_polarisation": {"at 54° from c": 1.75, "along b": 1.98, "at 30° from a": 2.47}, "birefringence_at_long_wavelengths": 0.482, "birefringence_at_589_nm": 0.717, "abbe_number": 4.7, "onset_of_direct_absorption_at_1_per_μm_eV": 2.89, "onset_above_band_gap_eV": 0.08, "onset_of_direct_absorption_at_10_per_μm_eV": 2.9, "direct_absorption_at_589_nm_per_μm": 0, "efficiency_of_an_ideal_solar_cell_0.5_μm_thick_by_direct_absorption_percent": 5.7}, "ground_state": {"method": "r²SCAN+U", "program": "dft", "energy_above_hull_meV_per_atom": 8, "magnetic_order": "antiferromagnetic", "kind_of_order_is_decided_in_this_method": false}, "notes_on_the_results": {"notes": ["Every transition is moved up by 1.27 eV, which makes the least direct gap 2.89 eV, as in HSE06. The band gap in HSE06 is 2.81 eV, and without phonons nothing is absorbed between the two.", "The transition across r²SCAN+U's least direct gap, at the zone-boundary point k = (0.5, 0.5, 0), is weak: its Kane energy 2|p|²/m is 0.07 eV, as a mean over polarisations. No transition at that point up to 3.0 eV higher has a mean Kane energy of 1 eV. But absorption is strong just above that gap, so the transition across the least direct gap doesn't describe the edge.", "The polarisations' onsets lie close together: their spread, from where one reaches 1 per μm to where all do, is 0.04 eV.", "Up to 10 eV, the mean ε₂, smoothed by 0.1 eV, has peaks of 4.6 at 3.4 eV, 1.7 at 4.6 eV, 2.0 at 5.6 eV and 1.1 at 6.6 eV.", "Sunlight (AM1.5G) offers 3.0 mA/cm² above the band gap of 2.81 eV, of which a film 500 nm thick on a mirror, with no reflection at its front, absorbs 2.5 by direct transitions. With only the radiative loss of a perfect absorber with that gap, a film's efficiency would be 5.7%."]}, "run_times": {"this_property": ["HSE06 single point with band energies (18 atoms, 45 k-points, bands at 8 k-points, spin-polarised): 1.8 min on 16 vCPUs (Intel Xeon).", "r²SCAN+U single point with independent-particle optics (18 atoms, 245 k-points, 108 bands, k·p interpolation between the k-points, spin-polarised): 93 s on 16 vCPUs (Intel Xeon).", "r²SCAN+U single point with independent-particle optics (18 atoms, 245 k-points, 1 k-point for the optics, 34 empty bands, spin-polarised): 95 s on 16 vCPUs (Intel Xeon).", "Together these used 78 vCPU-minutes."]}}